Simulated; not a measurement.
{"formula": "Mn3B7O13F", "space_group": "R3c", "property": "relaxed structure and formation energy", "method": {"name": "r²SCAN+U (U = 1.7 eV on Mn)", "program": "dft", "known_error": "On oxides and halides with a U in our tests, it missed measured formation enthalpies by 0.03 eV per atom and volumes by 1% on average. Its competing phases and elements may have used any of our builds. Put on one zero, their energies agreed within 0.13 meV per atom in nine of ten, but about one magnetic run in fifty ended in another state."}, "notes": ["A learned potential took the relaxation's first steps, and DFT finished it. No distortion of lower symmetry was looked for, except any that an order of spins or orbitals brings, so the crystal may be unstable against one.", "The hull is built from a list of measured and predicted phases of these elements, in the same method. Most of those were relaxed by a learned potential and then loosely by DFT, which in a few left the potential's cell as it was.", "The energies of the metals with a U, and of O₂, F₂ and Cl₂, each have a shift that is fitted to measured formation enthalpies.", "In our tests on fluorides of Cr and Co, the method favoured the metal's higher valence by about 0.2 eV per metal atom, which bears on the energy above the hull.", "A label such as B1 counts that element's sites, in the structure's order.", "Our list of phases has no other structure of this formula, so none was compared.", "In our tests on oxides of divalent Mn or Ni, the gap in r²SCAN with a U was mostly too narrow, by up to 1.8 eV.", "r²SCAN+U can choose the wrong magnetic order, or give one to a crystal that really has none."], "caution": "Some of these results are doubtful; see the notes after them.", "values": {"formation_energy_eV_per_atom": -2.617, "energy_above_hull_meV_per_atom": 0, "band_gap_eV": 4.15, "gap_is_direct": false, "least_direct_gap_eV": 4.24, "density_g_per_cm3": 3.38, "volume_Å3_per_atom": 9.58, "magnetic_order": "antiferromagnetic", "kind_of_order_is_decided_in_this_method": false, "net_moment_μB_per_formula_unit": 0.0, "dimensions_of_bonding": 3, "is_polar": true, "nearest_neighbours_Å": {"B–O": 1.37, "Mn–O": 2.12, "Mn–F": 2.17}, "neighbours": {"Mn": "4 O at 2.12 to 2.17 Å and 1 F at 2.17 Å", "B1": "3 O at 1.37 Å", "B2 and B3": "4 O at 1.44 to 1.55 Å", "O1": "3 B at 1.55 Å", "O2, O3, O4 and O5": "2 B at 1.37 to 1.49 Å (117 to 124° apart) and 1 Mn at 2.12 to 2.17 Å", "F": "3 Mn at 2.17 Å"}, "shortest_distances_of_other_pairs_Å": {"Mn–Mn": 3.59}, "lowest_mixture_of_other_formulas": [{"formula": "MnB4O7", "space_group": "Pbca", "share_of_atoms": 0.8, "formation_energy_eV_per_atom": -2.604, "structure_is_from": "the Materials Project"}, {"formula": "Mn2(BO3)F", "space_group": "Pnma", "share_of_atoms": 0.175, "formation_energy_eV_per_atom": -2.503, "structure_is_by_analogy": true}, {"formula": "MnF2", "space_group": "P4_2/mnm", "share_of_atoms": 0.025, "formation_energy_eV_per_atom": -2.953, "structure_is_from": "the Materials Project"}], "energy_above_that_mixture_meV_per_atom": -21}, "structure": {"cell": {"a": 8.627, "c": 21.393}, "sites": [["Mn", "18b", 0.0559, 0.527, 0], ["B", "6a", 0, 0, 0.112], ["B", "18b", 0.0057, 0.4995, 0.2595], ["B", "18b", 0.0996, 0.2028, 0.4809], ["O", "6a", 0, 0, 0.4966], ["O", "18b", 0.0008, 0.1588, 0.6145], ["O", "18b", 0.0242, 0.2274, 0.9239], ["O", "18b", 0.0265, 0.4462, 0.6977], ["O", "18b", 0.0729, 0.3771, 0.1379], ["F", "6a", 0, 0, 0.3026]], "relaxed_in": "r²SCAN+U (U = 1.7 eV on Mn)", "before_relaxation": {"source": "a guess, made by putting other elements into another crystal's structure, and relaxing or resizing it with learned potentials", "space_group": "R3c", "cell": {"a": 8.673, "c": 21.521}, "sites": [["Mn", "18b", 0.056, 0.5273, 0], ["B", "6a", 0, 0, 0.1106], ["B", "18b", 0.0066, 0.5001, 0.2576], ["B", "18b", 0.0985, 0.2029, 0.479], ["O", "6a", 0, 0, 0.4953], ["O", "18b", 0.0015, 0.1589, 0.6131], ["O", "18b", 0.0229, 0.2256, 0.9226], ["O", "18b", 0.026, 0.4481, 0.6956], ["O", "18b", 0.0709, 0.3768, 0.1351], ["F", "6a", 0, 0, 0.3071]]}}, "notes_on_the_results": {"notes": ["Through its 4 O and 1 F, Mn shares corners with 2 Mn (Mn–F–Mn 111°) and 8 B. Through its 3 O, B1 shares corners with 3 Mn and 3 B (B–O–B 120°). Through its 4 O, B2 shares corners with 4 Mn and 4 B (B–O–B 117 to 124°). Through its 4 O, B3 shares corners with 3 Mn and 5 B (B–O–B 115 to 124°).", "The formation energy is relative to Mn's fitted energy, α-rhombohedral B, O₂'s fitted energy and F₂'s fitted energy.", "The relaxed crystal is itself among the listed phases, one built by analogy with a form of Co₃B₇O₁₃F.", "The magnetic order is undecided, since the lowest states are too close to rank with confidence.", "The gap depends on the order: in r²SCAN+U and on the same k-points, another state, with a net moment of 5.0 μB per formula unit, has a gap that is 0.14 eV narrower.", "Occupations of the d shells' natural orbitals, out of 1 for each spin, with U = 1.7 eV on Mn: Mn, majority 1.00 × 3, 0.99 × 2 and minority 0.09, 0.05, 0.04, 0.02, 0.01.", "The band gap is indirect, from the zone-boundary point k = (0, 0.5, 1) to Γ. The least direct gap lies at Γ. Here k is in the reciprocal axes of the conventional cell."]}, "run_times": {"relaxation_and_ground_state": ["The learned potential PET-OMat, first guess at the structure, which DFT may not use (48 atoms): 20 s on 4 vCPUs (AMD EPYC).", "r²SCAN+U single point, 19 runs (spin-polarised): from 12 s (96 atoms, 16 k-points, light settings) to 1.9 min (96 atoms, 54 k-points) on 16 vCPUs (AMD EPYC), summing to 10 min.", "r²SCAN+U relaxation (48 atoms, 3×3×3 k-mesh, spin-polarised, 6 steps): 31 s on 16 vCPUs (AMD EPYC).", "r²SCAN+U single point with band energies, 3 runs (48 atoms, 108 k-points, spin-polarised): from 2.3 min (bands at 51 k-points) to 3.9 min (bands at 119 k-points) on 16 vCPUs (AMD EPYC), summing to 8.6 min.", "Together these used 5.2 vCPU-hours."]}}